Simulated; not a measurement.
{"formula": "C8H12MnN2O4S", "space_group": "Pmc2_1", "property": "magnetic ordering temperature, exchange couplings and magnons", "method": {"name": "r²SCAN+rVV10 fit to collinear orders' energies, with a classical Monte Carlo", "program": "The DFT code and UppASD 6.0.2", "known_error": "On insulators in our tests, it came within a quarter of the measured ordering temperature for 8 of 17, and was mostly too high."}, "notes": ["The couplings are from the energies of collinear orders, with the relaxed crystal held. 11 runs were made, in cells of up to 112 atoms. The k-meshes have 12 to 27 points.", "The magnons are from linear spin-wave theory without anisotropy.", "The Curie–Weiss temperature is much rougher than an ordering temperature, and can have the wrong sign where couplings compete.", "A coupling's neighbours are the number of such pairs that an atom of its first site has, on average.", "With the same couplings, quantum spins S would have mean-field and Curie–Weiss temperatures (S + 1)/S times as large as these classical ones.", "For Cr, Mn, Fe and Ni, r²SCAN's couplings are about 1.2 to 2.2 times too strong (judging by Alaei et al., arXiv:2504.15764). Classical spins order too low, which partly hides that in the temperature.", "The remaining notes are on the crystal's structure and ground state.", "Without a U, the gap in r²SCAN+rVV10 of a compound with moments on an open d shell can be several times too narrow.", "r²SCAN+rVV10 can choose the wrong magnetic order, or give one to a crystal that really has none."], "values": {"neel_temperature_K": 2.2, "mean_field_temperature_K": 5.5, "curie_weiss_temperature_K": -8.2, "model_keeps_the_order": true, "magnon_bandwidth_meV": 0.65, "fastest_magnon_speed_km_per_s": 0.22, "slowest_magnon_speed_km_per_s": 0.14, "mean_spins_with_what_they_induce_μB": {"Mn": 5.0}, "chief_couplings": [{"pair": "Mn–Mn", "distance_Å": 4.85, "neighbours": 2, "spins": "opposed", "J_meV": -0.56}, {"pair": "Mn–Mn", "distance_Å": 5.03, "neighbours": 2, "spins": "parallel", "J_meV": -0.18}, {"pair": "Mn–Mn", "distance_Å": 5.94, "neighbours": 2, "spins": "opposed", "J_meV": -0.31}, {"pair": "Mn–Mn", "distance_Å": 10.99, "neighbours": 2, "spins": "opposed", "J_meV": -0.01}]}, "structure": {"cell": {"a": 10.991, "b": 4.852, "c": 9.663}, "sites": [["N", "4c", 0.3374, 0.0652, 0], ["H", "2a", 0, 0.1215, 0.3566], ["H", "2a", 0, 0.3897, 0.7108], ["H", "4c", 0.1951, 0.4271, 0.1248], ["H", "4c", 0.2122, 0.1989, 0.4053], ["H", "4c", 0.2405, 0.111, 0.8181], ["H", "4c", 0.326, -0.0134, 0.6012], ["H", "4c", 0.3607, 0.2685, 0.0009], ["Mn", "2b", 0.5, 0.1445, 0.4194], ["C", "2a", 0, 0.0424, 0.9333], ["C", "2a", 0, 0.451, 0.1319], ["C", "4c", 0.1107, 0.143, 0.9818], ["C", "4c", 0.1102, 0.349, 0.0825], ["C", "4c", 0.2253, 0.0223, 0.9209], ["O", "2b", 0.5, 0.1188, 0.7422], ["O", "2b", 0.5, 0.4709, 0.5696], ["O", "4c", 0.3911, 0.4503, 0.2855], ["S", "2b", 0.5, 0.4218, 0.7218]], "relaxed_in": "r²SCAN+rVV10", "starting_structure": "a measured one from the Crystallography Open Database"}, "ground_state": {"method": "r²SCAN+rVV10", "program": "dft", "energy_above_hull_meV_per_atom": 146, "magnetic_order": "antiferromagnetic"}, "notes_on_the_results": {"notes": ["They are fitted to E = −Σ J e·e over pairs of unit vectors, so a positive J favours parallel spins. There are 4 couplings, out to 11.0 Å, which take in those of longer bonds. The fit has no separate term for one bond within that reach. The fit misses the energies by 0.00 meV per spin, where those energies span 1.8 meV per spin.", "All of one atom's couplings add up to: Mn +1.41 meV. In such a sum each counts as positive where it favours this order. In the model, parallel spins lie 1.8 meV per spin above this order, with the structure held.", "In the model this order is stable against every small turn, so no spiral, canting or other order lies lower."]}, "run_times": {"this_property": ["r²SCAN+rVV10 single point, 11 runs (spin-polarised): from 20 s (56 atoms, 24 k-points) to 45 s (112 atoms, 3×3×3 k-mesh) on 16 vCPUs (AMD EPYC), summing to 5.9 min.", "UppASD, classical Heisenberg Monte Carlo temperature scan with the model's ground state and spin waves (4 spins and 16 couplings per cell, supercells of some thousands of spins): 21 s on 16 vCPUs (AMD EPYC).", "Together these used 1.7 vCPU-hours."]}}